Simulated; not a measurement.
{"what": "The passage of one Sc atom through monolayer InSe with one Se vacancy in the upper face.", "series": ["Metals through monolayer InSe with one Se vacancy in the upper face (the metal changes)", "Sc through openings in monolayer InSe (the opening changes)", "Sc through sheets with one chalcogen vacancy in the upper face (the sheet changes)"], "method": "Plane-wave PAW DFT in our DFT code, with a smooth cutoff about 450 eV, Gaussian smearing of 0.01 eV, a dipole correction and a search for lower electronic states at each minimum and top. Structures, and every value that names no other method, are from r²SCAN+rVV10 on Γ alone, at its own lattice constant. The values of HSE06+rVV10, rev-vdW-DF2, RPBE are single points at those structures, and not their own minima or saddles. HSE06's rVV10 has our DFT code's own fitted damping. RPBE has no dispersion. Each value under energies includes the change that r²SCAN+rVV10 gave on a Γ-centred 3×3 k-mesh. The periodic cell is neutral, with one guest, and the sheet free-standing, with no substrate, metal film or field. Energies are static, with no zero-point or thermal terms, and with collinear spin and no spin–orbit coupling.", "search": "The learned potential PET-MAD-S 1.6 proposed the structures: it dropped the atom on up to ten spots of each face (or of one, where they're alike) and put it at 16 random places in the sheet, all within 2.9 Å of the defect's middle, and relaxed 15 ways through, of which 2 had their minima relaxed in DFT. The minima and tops given here were then relaxed in r²SCAN+rVV10, with every atom free and the cell fixed, the tops by a climbing elastic band. The atom was also dropped into the widest channel in r²SCAN+rVV10 itself. The path is the lowest over all those hops, which may be joined through copies by symmetry. Hops that looked far lower than the highest weren't climbed. No path was tried on which the atom stays behind in place of one of the sheet's, so a lower route may exist. Bands were split at their relaxed dips, which then count as stops. The landings and the path were chosen on the coarser k-mesh. In choosing the deepest minimum, three more within 0.15 eV of the lowest were also compared on the finer one.", "lab_check": "The barriers are unchecked, as we found no measured one for a metal's passage through a known opening. Against related measurements, mostly on supported sheets or bulk crystals, r²SCAN+rVV10 missed two of our marks. Taking a top under the free atom's energy plus 0.3 eV as passable, it gave 4 of 5 reported outcomes (3 of them inferred with DFT's help), but not the only one that was blocked, Au at bilayer silica. For K on graphene it gave a binding 46% (0.46 eV) stronger, and a height just over 7% lower, than those on graphite, against marks of 25% and 7%. It met our marks on 6 bond lengths in graphene's holes (1.2% off on average; 4 are EXAFS fits of N-doped carbon powders) and on adatoms' sites and magnetism (5 of 6 right, but not Co's site).", "known_errors": "The search can miss a lower path or minimum. A second one, with other random starts and twice the effort, moved 5 of 58 random cases' barriers by over 0.1 eV: one down by 0.4 eV (53%), and four up by 8 to 14%. Another learned potential led DFT to a barrier over 0.1 eV lower in 2 of 27 (by 4 to 5%), and to such a deeper minimum in 1 of 28 (by 7% of its binding). Cells about twice as large moved 10 barriers by 0.05 eV on average (1.5% of their mean, but 45% of the smallest), and their binding energies by up to 7%, though the cases that depend most on the k-mesh weren't among them. In 4 cases VASP, on the same structures, differed by up to 0.02 eV in the barrier (at most 8%) and up to 0.13 eV in the binding energy (29% of that one).", "definitions": "A minimum counts if the guest has pulled none of the sheet's atoms from its place and lies within 3.7 Å of the defect's axis, or else only where no other was found. A landing is the lowest such one that an atom dropped from that side relaxed into, which can lie within the sheet, or at which the proposed paths stopped at over 3.2 Å from the middle on that side, if the way from there has the same top. A barrier is the path's top over that landing, so it leaves out the energy to get away again afterwards. The binding energy is the free atom's and the empty sheet's, less that of the deepest minimum that counts, which needn't lie on the path. A height is over the sheet's middle plane, as that lies about the atom. The solid metal is hcp Sc. An atom is out of its place if it has lost over half of its bonds or, except at a landing, if the guest has taken its site. Such exchanges weren't searched for, and can lie much deeper.", "empty_sheet": {"cell": "In32Se31", "unstrained_lattice_constant_A": 4.007, "faces_are_alike": false, "widest_straight_channel_radius_to_the_nuclei_A": 2.16, "cell_moment_muB": {"r²SCAN+rVV10": 0.0, "HSE06+rVV10": 0.0, "rev-vdW-DF2": 0.0, "RPBE": 0.0}, "highest_filled_and_lowest_empty_level_from_the_upper_vacuum_eV": {"r²SCAN+rVV10": [-5.92, -4.2], "HSE06+rVV10": [-6.11, -4.07]}, "about": "This is the lowest form that was found from starts near the plain cut. One whose atoms have hopped to other sites could be lower.", "largest_move_as_the_opening_relaxed_A": 0.35}, "free_atom_moment_muB": {"r²SCAN+rVV10": 1.0, "HSE06+rVV10": 1.0, "rev-vdW-DF2": 1.0, "RPBE": 1.0}, "energies": {"barrier_from_above_eV": {"r²SCAN+rVV10": 0.82, "HSE06+rVV10": 0.79, "rev-vdW-DF2": 0.78, "RPBE": 0.81}, "barrier_from_below_eV": {"r²SCAN+rVV10": 0.74, "HSE06+rVV10": 0.68, "rev-vdW-DF2": 0.97, "RPBE": 0.97}, "binding_energy_eV": {"r²SCAN+rVV10": 3.73, "HSE06+rVV10": 3.42, "rev-vdW-DF2": 3.56, "RPBE": 3.0}, "top_over_the_free_atom_eV": {"r²SCAN+rVV10": -2.91, "HSE06+rVV10": -2.63, "rev-vdW-DF2": -2.78, "RPBE": -2.19}, "deepest_minimum_over_the_solid_metal_eV": {"r²SCAN+rVV10": 0.46}, "top_over_the_solid_metal_eV": {"r²SCAN+rVV10": 1.29}, "deepest_minimum_over_an_adatom_on_the_perfect_sheet_eV": {"r²SCAN+rVV10": -0.55, "HSE06+rVV10": -0.57, "rev-vdW-DF2": -0.33, "RPBE": -0.26}, "top_over_an_adatom_on_the_perfect_sheet_eV": {"r²SCAN+rVV10": 0.27, "HSE06+rVV10": 0.22, "rev-vdW-DF2": 0.45, "RPBE": 0.54}}, "agreement": {"barrier_from_above": "The 4 functionals span 0.04 eV (5% of r²SCAN+rVV10's value), and agree on the sign.", "binding_energy": "The 4 functionals span 0.73 eV (20% of r²SCAN+rVV10's value), and agree on the sign.", "top_over_the_free_atom": "The 4 functionals span 0.72 eV (25% of r²SCAN+rVV10's value), and agree on the sign."}, "rates": {"about": "log₁₀ of the passages a second of an atom at the upper landing, by Arrhenius's law with an assumed, and not calculated, attempt frequency of 10¹³ per second. It leaves out getting away on the far side, and the atom's leaving by easier ways.", "at_100_C": {"r²SCAN+rVV10": 1.9, "HSE06+rVV10": 2.3, "rev-vdW-DF2": 2.5, "RPBE": 2.1, "spread_in_decades": 0.5}, "at_400_C": {"r²SCAN+rVV10": 6.9, "HSE06+rVV10": 7.1, "rev-vdW-DF2": 7.2, "RPBE": 6.9, "spread_in_decades": 0.3}}, "landing_from_above": {"height_A": 3.16, "nearest_neighbours_A": {"Se": [2.67, 2.67], "In": [2.86, 2.86, 3.3]}, "guest_hirshfeld_moment_muB": 0.57, "guest_bader_charge_e": 1.38, "largest_move_of_a_sheet_atom_A": 0.56, "cell_moment_muB": {"r²SCAN+rVV10": 1.0, "HSE06+rVV10": 1.0, "rev-vdW-DF2": 1.0, "RPBE": 1.0}, "highest_filled_and_lowest_empty_level_from_the_upper_vacuum_eV": {"r²SCAN+rVV10": [-4.84, -4.03], "HSE06+rVV10": [-5.1, -3.91]}}, "landing_from_below": {"height_A": -3.37, "nearest_neighbours_A": {"Se": [2.53, 2.55, 2.59], "In": [2.86, 3.26]}, "guest_hirshfeld_moment_muB": 0.23, "guest_bader_charge_e": 1.56, "sheet_bonds_opened": ["In–Se from 2.65 to 3.16 Å", "In–Se from 2.65 to 3.53 Å"], "largest_move_of_a_sheet_atom_A": 0.83, "cell_moment_muB": {"r²SCAN+rVV10": 1.0, "HSE06+rVV10": 1.0, "rev-vdW-DF2": 1.0, "RPBE": 1.0}, "highest_filled_and_lowest_empty_level_from_the_upper_vacuum_eV": {"r²SCAN+rVV10": [-4.92, -4.48], "HSE06+rVV10": [-5.04, -4.41]}}, "top_of_the_path": {"height_A": 1.72, "nearest_neighbours_A": {"Se": [2.43, 2.71], "In": [2.87, 2.9, 3.16]}, "guest_hirshfeld_moment_muB": 0.31, "guest_bader_charge_e": 1.49, "sheet_bonds_opened": ["In–Se from 2.68 to 4.40 Å", "In–Se from 2.64 to 4.09 Å"], "sheet_bonds_made": ["In–In from 3.40 to 2.76 Å"], "largest_move_of_a_sheet_atom_A": 1.14, "cell_moment_muB": {"r²SCAN+rVV10": 1.0, "HSE06+rVV10": 1.0, "rev-vdW-DF2": 1.0, "RPBE": 1.0}, "highest_filled_and_lowest_empty_level_from_the_upper_vacuum_eV": {"r²SCAN+rVV10": [-5.39, -4.76], "HSE06+rVV10": [-5.57, -4.66]}, "energy_of_bending_the_sheet_alone_eV": 3.71}, "lower_minimum_with_an_atom_of_the_sheet_out_of_its_place": {"under_the_deepest_that_counts_eV": 1.33, "height_A": -2.02, "from_the_axis_A": 2.36, "nearest_neighbours_A": {"Se": [2.56, 2.56, 2.56], "In": [2.92]}, "sheet_bonds_opened": ["In–Se from 2.65 to 4.50 Å", "In–Se from 2.65 to 4.34 Å", "In–Se from 2.65 to 4.37 Å"], "sheet_bonds_made": ["In–Se from 4.64 to 2.75 Å", "In–Se from 4.64 to 2.75 Å"]}, "path": {"about": "From above to below, in r²SCAN+rVV10, without the finer mesh. Energies count from the landing from above, and the images' include the smearing's entropy.", "steps": [{"minimum_eV": 0.0, "height_A": 3.16, "nearest_neighbours_A": {"Se": [2.67, 2.67], "In": [2.86, 2.86, 3.3]}}, {"hop": "climbed", "top_eV": 0.09, "images_height_A": [3.16, 3.17, 3.23, 3.31, 3.32], "images_eV": [0.0, 0.05, 0.09, 0.04, 0.01], "images_cell_moment_muB": [1.0, 1.0, 1.0, 1.0, 1.0]}, {"minimum_eV": 0.01, "height_A": 3.32, "nearest_neighbours_A": {"Se": [2.51, 2.56], "In": [2.91, 2.95, 3.31]}}, {"hop": "climbed", "top_eV": 0.73, "images_height_A": [3.32, 3.39, 2.71, 1.72, 0.89, 0.59, 0.47], "images_eV": [0.02, 0.29, 0.56, 0.73, 0.52, 0.13, 0.14], "images_cell_moment_muB": [1.0, 1.0, 1.0, 1.0, 1.0, 1.0, 1.0]}, {"minimum_eV": 0.14, "height_A": 0.47, "nearest_neighbours_A": {"Se": [2.6, 2.77], "In": [2.87, 2.9, 2.92, 3.04, 3.13]}}, {"hop": "climbed", "top_eV": 0.6, "images_height_A": [0.47, 0.1, -0.27, -0.96, -1.47, -2.34, -3.31], "images_eV": [0.14, 0.2, 0.2, 0.48, 0.5, 0.6, 0.03], "images_cell_moment_muB": [1.0, 1.0, 1.0, 1.0, 1.0, 1.0, 1.0]}, {"minimum_eV": -0.02, "height_A": -3.37, "nearest_neighbours_A": {"Se": [2.53, 2.55, 2.59], "In": [2.86, 3.26]}}], "crosses_this_far_from_the_axis_A": 2.5}, "structures": {"about": "Cartesian positions in Å, from r²SCAN+rVV10, of the guest and of 24 of the sheet's atoms about its way.", "cell": [[16.03, 0.0, 0.0], [-8.015, 13.882, 0.0], [0.0, 0.0, 19.0]], "empty": ["In -1.70 0.98 1.35", "In -1.94 1.12 -1.46", "Se 0.00 0.00 -2.88", "Se -1.94 3.34 2.62", "Se -2.00 3.47 -2.66", "In 0.00 -1.97 1.35", "In 0.00 -2.24 -1.46", "Se 1.92 -3.35 2.62", "Se 2.01 -3.47 -2.66", "In 1.70 0.98 1.35", "In 1.94 1.12 -1.46", "Se 3.86 0.01 2.62", "Se 4.01 0.00 -2.66", "Se 1.94 3.34 2.62", "In 4.00 -2.31 1.38", "In 4.02 -2.32 -1.40", "Se -3.86 0.01 2.62", "Se -4.01 0.00 -2.66", "In -1.97 -5.74 1.42", "In -2.00 -5.77 -1.37", "In -4.00 -2.31 1.38", "In -4.02 -2.32 -1.40", "Se -1.92 -3.35 2.62", "Se -2.01 -3.47 -2.66"], "landing_from_above": ["Sc -1.28 -0.74 3.05", "In -1.70 1.37 1.16", "In -2.03 1.24 -1.60", "Se -0.02 -0.01 -2.78", "Se -2.05 3.54 2.66", "Se -1.99 3.58 -2.83", "In 0.34 -2.16 1.16", "In 0.06 -2.37 -1.60", "Se 2.05 -3.55 2.66", "Se 2.11 -3.52 -2.82", "In 1.33 0.77 1.71", "In 1.83 1.06 -1.12", "Se 3.85 -0.03 2.68", "Se 3.90 0.02 -2.50", "Se 1.90 3.35 2.68", "In 4.04 -2.33 1.42", "In 4.00 -2.35 -1.37", "Se -3.81 0.03 2.66", "Se -4.06 0.00 -2.78", "In -1.95 -5.80 1.37", "In -2.01 -5.77 -1.42", "In -3.97 -2.29 1.32", "In -3.97 -2.29 -1.47", "Se -1.88 -3.31 2.66", "Se -2.03 -3.51 -2.77"], "landing_from_below": ["Sc -1.77 -1.39 -3.41", "In -1.54 1.21 1.41", "In -1.95 1.40 -1.42", "Se 0.02 0.36 -3.05", "Se -2.00 3.52 2.67", "Se -2.04 3.65 -2.83", "In 0.40 -2.06 1.66", "In -0.25 -2.12 -1.10", "Se 2.18 -3.59 2.94", "Se 1.78 -3.33 -2.49", "In 1.46 0.82 1.55", "In 1.95 1.12 -1.25", "Se 3.90 0.02 2.66", "Se 3.97 -0.02 -2.57", "Se 1.94 3.34 2.63", "In 4.05 -2.35 1.53", "In 3.90 -2.32 -1.26", "Se -3.74 0.02 2.46", "Se -3.92 -0.14 -2.70", "In -1.92 -5.69 1.34", "In -2.03 -5.81 -1.48", "In -3.83 -2.36 1.34", "In -4.06 -2.58 -1.44", "Se -1.81 -3.38 2.65", "Se -2.48 -3.84 -3.24"], "top_of_the_path": ["Sc -2.08 -2.22 1.86", "In -1.78 0.89 1.35", "In -1.91 1.17 -1.47", "Se 0.13 0.09 -2.74", "Se -1.95 3.22 2.59", "Se -2.03 3.50 -2.71", "In 0.54 -1.02 1.50", "In 0.00 -2.06 -1.14", "Se 1.82 -3.18 2.67", "Se 1.89 -3.37 -2.50", "In 2.31 1.08 1.15", "In 2.22 1.33 -1.62", "Se 4.23 0.04 2.65", "Se 4.15 -0.03 -2.84", "Se 2.00 3.28 2.59", "In 3.97 -2.28 1.42", "In 3.99 -2.24 -1.37", "Se -3.93 -0.36 2.52", "Se -3.94 0.08 -2.86", "In -2.06 -5.72 1.77", "In -2.02 -5.66 -1.05", "In -4.78 -2.48 0.95", "In -4.20 -2.26 -1.76", "Se -2.02 -3.91 3.61", "Se -1.96 -3.39 -2.44"]}, "run_times": ["relaxation with r²SCAN+rVV10 in our DFT code (4 atoms): 9 s on 8 vCPUs (AMD EPYC).", "starting structures, relaxed by the learned potential PET-MAD-S 1.6 (63 atoms): 28 s on 4 vCPUs (AMD EPYC).", "r²SCAN+rVV10 relaxations in our DFT code, with searches for lower electronic states, 31 runs (63 to 64 atoms): 47 to 1,632 s each on 16 vCPUs (AMD EPYC, AMD EPYC 9755, Intel Xeon).", "a search for resting places and paths, by the learned potential PET-MAD-S 1.6 (64 atoms): 912 s on 8 vCPUs (Intel Xeon).", "r²SCAN+rVV10 climbing elastic band in our DFT code, with a search for lower electronic states at its top, 7 runs (64 atoms): 638 to 4,414 s each on 16 vCPUs (AMD EPYC, AMD EPYC 9755, Intel Xeon).", "single points in our DFT code, with searches for lower electronic states, by r²SCAN+rVV10, rev-vdW-DF2, RPBE, 8 runs (1 to 64 atoms): 42 to 738 s each on 16 vCPUs (AMD EPYC, AMD EPYC 9755, Intel Xeon).", "HSE06+rVV10 single point in our DFT code, started from r²SCAN+rVV10's, with searches for lower electronic states, 3 runs (64 atoms): 25 to 26 s each on one H100.", "single points in our DFT code, with searches for lower electronic states, by r²SCAN+rVV10 (63 atoms): 284 s on 16 vCPUs (AMD EPYC 9755).", "HSE06+rVV10 single point in our DFT code, started from r²SCAN+rVV10's, with searches for lower electronic states, 2 runs (1 to 63 atoms): 17 to 25 s each on one H200.", "r²SCAN+rVV10 relaxation of the solid metal in our DFT code (2 atoms): 19 s on 8 vCPUs (AMD EPYC)."]}